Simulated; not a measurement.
{"formula": "Cu2SO4", "space_group": "Fddd", "property": "shifts of the vibrations at Γ with pressure", "method": {"name": "harmonic modes at Γ, from force constants by displacements in r²SCAN+rVV10, in cells with 2% less and more volume, with the shape and atoms relaxed", "program": "The DFT code, with our own scripts for the modes and their slopes", "known_error": "In our tests on 14 insulators without moments, half of 62 measured slopes, all under 10 cm⁻¹ per GPa, were met within 0.4, and nine in ten within 1.1."}, "notes": ["A Grüneisen parameter is −d ln ν/d ln V, and a slope is that times the frequency over the bulk modulus, both at zero pressure and 0 K.", "In our tests, two codes' Grüneisen parameters differed by up to 0.15 for lines above 170 cm⁻¹, and mostly by up to 0.4 for those from 90 to 150, and none under 90 was compared. For a line near 90 cm⁻¹ that pressure softens fast, they were −5.9 and −4.4.", "Polar modes are taken at their transverse frequencies.", "The remaining notes are on the crystal's structure and ground state.", "r²SCAN binds monovalent Cu in oxides too weakly against divalent Cu and the metal, by about 0.1 eV for each Cu atom in our test against measurement. So it makes Cu₂O unstable against CuO and Cu, though the real one is stable.", "r²SCAN+rVV10 puts Cu's and Ag's filled d levels too high, so such a compound's gap is typically 0.8 to 1.5 eV too narrow, and can close."], "values": {"highest_mode_slope_cm-1_per_GPa": 8.2, "highest_mode_gruneisen_parameter": 0.34, "least_gruneisen_parameter_of_modes_from_50_cm-1": -0.31, "modes": [{"frequency_cm-1": 59, "symmetry": "B3g", "allowed_in": "Raman", "gruneisen_parameter": 2.9, "slope_cm-1_per_GPa": 3.7, "kinetic_energy_and_motion": "Cu 92%"}, {"frequency_cm-1": 70, "symmetry": "B1g", "allowed_in": "Raman", "gruneisen_parameter": 3.4, "slope_cm-1_per_GPa": 5.1, "kinetic_energy_and_motion": "Cu 95%"}, {"frequency_cm-1": 73, "symmetry": "B2g", "allowed_in": "Raman", "gruneisen_parameter": 2.4, "slope_cm-1_per_GPa": 3.8, "kinetic_energy_and_motion": "Cu 58%, O 28%"}, {"frequency_cm-1": 87, "symmetry": "B3u", "allowed_in": "infrared", "gruneisen_parameter": -0.3, "slope_cm-1_per_GPa": -0.6, "kinetic_energy_and_motion": "Cu 55%, O 38%"}, {"frequency_cm-1": 96, "symmetry": "B3g", "allowed_in": "Raman", "gruneisen_parameter": 0.1, "slope_cm-1_per_GPa": 0.3, "kinetic_energy_and_motion": "O 53%, Cu 35%"}, {"frequency_cm-1": 98, "symmetry": "B2u", "allowed_in": "infrared", "gruneisen_parameter": 3.0, "slope_cm-1_per_GPa": 6.3, "kinetic_energy_and_motion": "Cu 72%, O 28%"}, {"frequency_cm-1": 103, "symmetry": "B2g", "allowed_in": "Raman", "gruneisen_parameter": 2.6, "slope_cm-1_per_GPa": 5.7, "kinetic_energy_and_motion": "Cu 76%, O 24%"}, {"frequency_cm-1": 113, "symmetry": "B1u", "allowed_in": "infrared", "gruneisen_parameter": 0.1, "slope_cm-1_per_GPa": 0.3, "kinetic_energy_and_motion": "O 44%, Cu 42%"}, {"frequency_cm-1": 118, "symmetry": "Ag", "allowed_in": "Raman", "gruneisen_parameter": 1.9, "slope_cm-1_per_GPa": 4.8, "kinetic_energy_and_motion": "Cu 100%"}, {"frequency_cm-1": 120, "symmetry": "B2u", "allowed_in": "infrared", "gruneisen_parameter": 0.8, "slope_cm-1_per_GPa": 2.2, "kinetic_energy_and_motion": "O 72%, Cu 27%; turns SO₄ groups"}, {"frequency_cm-1": 122, "symmetry": "B2g", "allowed_in": "Raman", "gruneisen_parameter": 0.6, "slope_cm-1_per_GPa": 1.5, "kinetic_energy_and_motion": "O 76%, Cu 24%; turns SO₄ groups"}, {"frequency_cm-1": 131, "symmetry": "Au", "allowed_in": "neither Raman nor infrared", "gruneisen_parameter": 1.8, "slope_cm-1_per_GPa": 4.9, "kinetic_energy_and_motion": "Cu 100%"}, {"frequency_cm-1": 134, "symmetry": "B3u", "allowed_in": "infrared", "gruneisen_parameter": -0.2, "slope_cm-1_per_GPa": -0.7, "kinetic_energy_and_motion": "O 51%, Cu 40%"}, {"frequency_cm-1": 161, "symmetry": "B1g", "allowed_in": "Raman", "gruneisen_parameter": 1.5, "slope_cm-1_per_GPa": 5.2, "kinetic_energy_and_motion": "O 78%, S 21%; shifts SO₄ groups"}, {"frequency_cm-1": 184, "symmetry": "B3g", "allowed_in": "Raman", "gruneisen_parameter": 0.96, "slope_cm-1_per_GPa": 3.8, "kinetic_energy_and_motion": "O 58%, Cu 25%, S 17%; shifts SO₄ groups"}, {"frequency_cm-1": 227, "symmetry": "B1u", "allowed_in": "infrared", "gruneisen_parameter": 0.83, "slope_cm-1_per_GPa": 4.0, "kinetic_energy_and_motion": "O 95%; turns SO₄ groups"}, {"frequency_cm-1": 229, "symmetry": "B1g", "allowed_in": "Raman", "gruneisen_parameter": 0.78, "slope_cm-1_per_GPa": 3.8, "kinetic_energy_and_motion": "O 83%; turns SO₄ groups"}, {"frequency_cm-1": 341, "symmetry": "B3u", "allowed_in": "infrared", "gruneisen_parameter": -0.3, "slope_cm-1_per_GPa": -2.2, "kinetic_energy_and_motion": "O 57%, Cu 41%"}, {"frequency_cm-1": 347, "symmetry": "B3g", "allowed_in": "Raman", "gruneisen_parameter": -0.31, "slope_cm-1_per_GPa": -2.3, "kinetic_energy_and_motion": "O 57%, Cu 40%"}, {"frequency_cm-1": 384, "symmetry": "Au", "allowed_in": "neither Raman nor infrared", "gruneisen_parameter": 0.27, "slope_cm-1_per_GPa": 2.3, "kinetic_energy_and_motion": "O 100%; bends SO₄ groups"}, {"frequency_cm-1": 385, "symmetry": "Ag", "allowed_in": "Raman", "gruneisen_parameter": 0.24, "slope_cm-1_per_GPa": 2.0, "kinetic_energy_and_motion": "O 100%; bends SO₄ groups"}, {"frequency_cm-1": 433, "symmetry": "B2u", "allowed_in": "infrared", "gruneisen_parameter": -0.27, "slope_cm-1_per_GPa": -2.5, "kinetic_energy_and_motion": "Cu 42%, O 31%, S 26%; stretches Cu–O"}, {"frequency_cm-1": 442, "symmetry": "B2g", "allowed_in": "Raman", "gruneisen_parameter": -0.15, "slope_cm-1_per_GPa": -1.4, "kinetic_energy_and_motion": "Cu 42%, O 33%, S 25%; shifts SO₄ groups"}, {"frequency_cm-1": 533, "symmetry": "Ag", "allowed_in": "Raman", "gruneisen_parameter": 0.11, "slope_cm-1_per_GPa": 1.3, "kinetic_energy_and_motion": "O 100%; bends SO₄ groups"}, {"frequency_cm-1": 551, "symmetry": "Au", "allowed_in": "neither Raman nor infrared", "gruneisen_parameter": 0.25, "slope_cm-1_per_GPa": 2.9, "kinetic_energy_and_motion": "O 100%; bends SO₄ groups"}, {"frequency_cm-1": 600, "symmetry": "B2u", "allowed_in": "infrared", "gruneisen_parameter": 0.16, "slope_cm-1_per_GPa": 2.1, "kinetic_energy_and_motion": "O 85%; bends SO₄ groups"}, {"frequency_cm-1": 601, "symmetry": "B3u", "allowed_in": "infrared", "gruneisen_parameter": -0.12, "slope_cm-1_per_GPa": -1.5, "kinetic_energy_and_motion": "O 66%, S 27%; bends SO₄ groups"}, {"frequency_cm-1": 604, "symmetry": "B3g", "allowed_in": "Raman", "gruneisen_parameter": -0.07, "slope_cm-1_per_GPa": -0.9, "kinetic_energy_and_motion": "O 63%, S 29%; bends SO₄ groups"}, {"frequency_cm-1": 612, "symmetry": "B2g", "allowed_in": "Raman", "gruneisen_parameter": 0.29, "slope_cm-1_per_GPa": 3.8, "kinetic_energy_and_motion": "O 84%, S 16%; bends SO₄ groups"}, {"frequency_cm-1": 634, "symmetry": "B1u", "allowed_in": "infrared", "gruneisen_parameter": -0.1, "slope_cm-1_per_GPa": -1.3, "kinetic_energy_and_motion": "O 74%, S 26%; bends SO₄ groups"}, {"frequency_cm-1": 644, "symmetry": "B1g", "allowed_in": "Raman", "gruneisen_parameter": -0.06, "slope_cm-1_per_GPa": -0.8, "kinetic_energy_and_motion": "O 75%, S 25%; bends SO₄ groups"}, {"frequency_cm-1": 977, "symmetry": "Au", "allowed_in": "neither Raman nor infrared", "gruneisen_parameter": 0.14, "slope_cm-1_per_GPa": 3.0, "kinetic_energy_and_motion": "O 100%; stretches S–O symmetrically"}, {"frequency_cm-1": 996, "symmetry": "Ag", "allowed_in": "Raman", "gruneisen_parameter": 0.28, "slope_cm-1_per_GPa": 6.0, "kinetic_energy_and_motion": "O 100%; stretches S–O symmetrically"}, {"frequency_cm-1": 1048, "symmetry": "B3u", "allowed_in": "infrared", "gruneisen_parameter": 0.14, "slope_cm-1_per_GPa": 3.1, "kinetic_energy_and_motion": "O 59%, S 41%; stretches S–O antisymmetrically"}, {"frequency_cm-1": 1054, "symmetry": "B1u", "allowed_in": "infrared", "gruneisen_parameter": 0.18, "slope_cm-1_per_GPa": 4.1, "kinetic_energy_and_motion": "O 59%, S 41%; stretches S–O antisymmetrically"}, {"frequency_cm-1": 1068, "symmetry": "B3g", "allowed_in": "Raman", "gruneisen_parameter": 0.29, "slope_cm-1_per_GPa": 6.6, "kinetic_energy_and_motion": "O 63%, S 37%; stretches S–O antisymmetrically"}, {"frequency_cm-1": 1084, "symmetry": "B2u", "allowed_in": "infrared", "gruneisen_parameter": 0.21, "slope_cm-1_per_GPa": 4.9, "kinetic_energy_and_motion": "O 55%, S 45%; stretches S–O antisymmetrically"}, {"frequency_cm-1": 1108, "symmetry": "B1g", "allowed_in": "Raman", "gruneisen_parameter": 0.26, "slope_cm-1_per_GPa": 6.2, "kinetic_energy_and_motion": "O 60%, S 40%; stretches S–O antisymmetrically"}, {"frequency_cm-1": 1121, "symmetry": "B2g", "allowed_in": "Raman", "gruneisen_parameter": 0.34, "slope_cm-1_per_GPa": 8.2, "kinetic_energy_and_motion": "O 56%, S 44%; stretches S–O antisymmetrically"}], "bulk_modulus_GPa": 47, "percent_change_of_axes_for_1_percent_of_volume": {"a": 0.67, "b": -0.09, "c": 0.42}}, "structure": {"origin_choice": 2, "cell": {"a": 4.298, "b": 10.918, "c": 14.479}, "sites": [["Cu", "16g", 0.125, 0.125, 0.4303], ["S", "8a", 0.125, 0.125, 0.125], ["O", "32h", 0.0709, 0.2971, 0.4355]], "relaxed_in": "r²SCAN+rVV10", "starting_structure": "a calculated one from the Materials Project"}, "ground_state": {"method": "r²SCAN+rVV10", "program": "dft", "energy_above_hull_meV_per_atom": 86, "magnetic_order": "none"}, "notes_on_the_results": {"notes": ["A separate calculation of its harmonic spectrum, by frozen waves, found no imaginary mode at its own wavevectors."]}, "run_times": {"this_property": ["r²SCAN+rVV10 relaxation in a fixed cell, 6 runs (14 atoms, 240 k-points): from 7 s (2 steps) to 15 s (5 steps) on 16 vCPUs (AMD EPYC), summing to 63 s.", "r²SCAN+rVV10 finite-difference Γ-point phonons with their ground state, 3 runs (14 atoms, 160 k-points): 54 to 94 s each on 16 vCPUs, summing to 3.8 min.", "Together these used 78 vCPU-minutes."]}}